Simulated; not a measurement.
{"formula": "GdMn2Ge2", "space_group": "I4/mmm", "property": "Bader charges", "method": {"name": "r²SCAN, with Bader's analysis of the density", "program": "our DFT code", "known_error": "In our tests on over 100 crystals, our DFT code's and VASP's mean charges of an element differed by 0.01 e in the median, and by about 0.3 e at most, in perchlorates, where our DFT code's match a calculation with all the electrons."}, "notes": ["A Bader charge is not an oxidation state: in a salt it's usually smaller, and in an alloy it also counts how the atoms share the space.", "Our own script averages the atoms' charges, and gives any maximum of the density on a bond between two like atoms of a non-metal or metalloid to those atoms.", "Electrons between the atoms, as in an electride, count as an atom's unless the density has a maximum there.", "The remaining notes are on the crystal's structure and ground state.", "r²SCAN can give a metal moments that are too large, or that the real one lacks, and can choose the wrong order.", "r²SCAN's large moments on Mn made several metals' volumes over 5% too large in our tests."], "caution": "The crystal's structure or ground state is in some doubt; see the notes after the results.", "values": {"mean_charges_e": {"Gd": 1.56, "Mn": 0.42, "Ge": -1.2}, "mean_basin_volumes_Å3": {"Gd": 18.3, "Mn": 14.1, "Ge": 22.6}}, "structure": {"cell": {"a": 4.073, "c": 11.059}, "sites": [["Gd", "2a", 0, 0, 0], ["Mn", "4d", 0, 0.5, 0.25], ["Ge", "4e", 0, 0, 0.3839]], "relaxed_in": "r²SCAN", "starting_structure": "a calculated one from the Materials Project"}, "ground_state": {"method": "r²SCAN", "program": "our DFT code", "energy_above_hull_meV_per_atom": 0, "magnetic_order": "antiferromagnetic", "kind_of_order_is_decided_in_this_method": false}, "notes_on_the_results": {"notes": ["The remaining notes are on the crystal's structure and ground state.", "The magnetic order is undecided, since the lowest states are too close to rank with confidence.", "In its magnetic order, a distortion strains the crystal by up to 0.3%, which is averaged out in the structure that is given."]}, "run_times": {"this_property": ["Our DFT code, r²SCAN single point with Bader charges (10 atoms, 432 k-points, spin-polarised): 38 s on 16 vCPUs (AMD EPYC)."]}}